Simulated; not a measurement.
{"material": "Ba(110) on B-ended VB₂(0001) (aluminium diboride structure)", "family": "metal films on borides", "design": {"metal": "Ba(110)", "substrate": "VB2(0001):B"}, "interface": "Ba(110) on B-ended VB₂(0001) (aluminium diboride structure)", "metal_structure": "bcc", "model": "A clean film on a clean face, at 0 K. It is strained to a common cell with at least six of its atoms to a layer, and never to a smaller one or a multiple of that, even where the two lattices match, so it usually meets the face at many different sites. The work of adhesion is the work to part them, or twice the metal's surface energy if that is less. The contact angle follows from it by the Young–Dupré equation.", "method": "r²SCAN+rVV10 with PAW at 450 eV, in the DFT code. The learned potential PET-MAD searched for the face's reconstruction and the film's placing, and DFT relaxed the lowest that it found, with the ceramic's lower half held and the film's outer layers rigid. There is no dipole correction. Each material's crystal and surface energy, and an insulator's band edges, were calculated once beforehand, and aren't among this design's timed runs.", "check_against_measurements": {"summary": "The work of adhesion was compared with published wetting, mostly read at second hand (Samsonov 1973, Passerone 2006 and 2007, and others). Nearly all is of liquid drops, whose works were divided by 0.78, the median ratio of the liquids' measured tensions to the calculated surface energies. On 18 pairs, changes were 1.21 J/m² off, against 1.36 for predicting none. All 18 were calculated to wet fully, though 13 were measured at over 90°, perhaps on oxidised faces. Each value is then twice the metal's surface energy, whatever the substrate. With one disputed pair, Cu on TiB₂, the method is no better than predicting no change. The height is unchecked. Those pairs are all on TiB₂, ZrB₂ and HfB₂, so the other borides are unchecked, as are films of Sb, Bi and compounds.", "properties": {"work of adhesion": {"bar": "missed, with an error in a change of 1.21 J/m² where at most 0.45 was allowed, and 55% of signs right where 80% were needed", "least_change_taken_as_resolved": "1.3 J/m²"}}}, "known_limit": "The work to part is the strained film's, while the metal's surface energy is the unstrained one. The contact angle, the cap on the work of adhesion and any interface energy therefore mix the two, and may be biased where the strain changes the film's area by over 5%, as it does in this cell. The size of that bias wasn't calculated.", "caution": "Some of these results are doubtful; see the notes after them.", "work_of_adhesion_J_per_m2": 0.8, "work_to_part_J_per_m2": 2.89, "work_to_part_before_sides_relax_J_per_m2": 3.08, "work_to_part_by_PET_MAD_J_per_m2": 2.52, "given_back_as_sides_relax_J_per_m2": {"film": 0.15, "ceramic": 0.04}, "contact_angle_degrees": 0, "metal_surface_energy_J_per_m2": 0.4, "ceramic_surface_energy_mean_of_both_faces_J_per_m2": 3.79, "first_layer_above_highest_ceramic_atom_angstrom": 2.39, "first_layer_to_nearest_ceramic_atom": {"Ba–B": {"least_angstrom": 2.78, "mean_angstrom": 2.83, "film_atoms": 6, "film_atoms_near_the_least": 6, "near_means_within_angstrom": 0.35}, "Ba–V": {"least_angstrom": 4.0, "mean_angstrom": 4.07, "film_atoms": 6, "film_atoms_near_the_least": 6, "near_means_within_angstrom": 0.35}}, "in_the_top_angstrom_of_a_cell_of_the_bare_face": "2 B", "area_angstrom2": 100.2, "film_principal_strains": [0.0037, -0.0621], "angle_as_laid_between_film_shortest_in_plane_bond_and_face_shortest_repeat_degrees": 12.2, "k_mesh": [3, 2, 1], "structure_relaxed_by_PET_MAD": {"cell_angstrom": [[5.967, 5.167, 0.0], [-10.442, 7.751, 0.0], [0.0, 0.0, 31.81]], "elements": ["B", "B", "B", "B", "B", "B", "B", "B", "B", "B", "B", "B", "B", "B", "B", "B", "B", "B", "B", "B", "B", "B", "B", "B", "B", "B", "V", "V", "V", "V", "V", "V", "V", "V", "V", "V", "V", "V", "V", "B", "B", "B", "B", "B", "B", "B", "B", "B", "B", "B", "B", "B", "B", "B", "B", "B", "B", "B", "B", "B", "B", "B", "B", "B", "B", "V", "V", "V", "V", "V", "V", "V", "V", "V", "V", "V", "V", "V", "B", "B", "B", "B", "B", "B", "B", "B", "B", "B", "B", "B", "B", "B", "B", "B", "B", "B", "B", "B", "B", "B", "B", "B", "B", "B", "V", "V", "V", "V", "V", "V", "V", "V", "V", "V", "V", "V", "V", "Ba", "Ba", "Ba", "Ba", "Ba", "Ba", "Ba", "Ba", "Ba", "Ba", "Ba", "Ba", "Ba", "Ba", "Ba", "Ba", "Ba", "Ba", "Ba", "Ba", "Ba", "Ba", "Ba", "Ba"], "positions_angstrom": [[-7.464, 6.016, 12.866], [-5.963, 8.609, 12.957], [0.005, 8.628, 12.916], [-4.488, 6.036, 12.84], [-2.996, 8.622, 12.854], [-2.988, 3.429, 12.95], [-1.496, 6.038, 13.052], [4.476, 6.018, 12.837], [0.014, 3.438, 12.94], [1.5, 6.034, 12.841], [-4.467, 11.203, 12.866], [-8.959, 8.612, 12.904], [2.983, 3.457, 12.921], [-5.966, 6.878, 12.912], [-4.467, 9.478, 12.912], [-4.484, 4.302, 12.832], [-2.998, 6.9, 12.94], [-1.494, 9.486, 12.841], [-1.488, 4.3, 13.05], [0.004, 6.908, 12.96], [0.012, 1.714, 12.848], [1.503, 4.301, 12.847], [2.977, 6.877, 12.911], [-8.959, 6.886, 12.856], [-7.462, 9.479, 12.959], [4.48, 4.32, 12.875], [-7.453, 7.761, 11.381], [-5.972, 10.326, 11.384], [-5.971, 5.169, 11.347], [-4.48, 7.755, 11.366], [-2.989, 10.336, 11.346], [-2.965, 5.167, 11.403], [-1.492, 7.735, 11.393], [-1.492, 2.601, 11.392], [-0.017, 5.169, 11.405], [1.49, 7.75, 11.365], [5.97, 5.166, 11.345], [1.497, 2.583, 11.366], [2.984, 5.166, 11.35], [-7.459, 6.031, 9.857], [-5.969, 8.614, 9.867], [-0.001, 8.61, 9.866], [-4.471, 6.028, 9.864], [-2.983, 8.609, 9.862], [-2.982, 3.448, 9.872], [-1.492, 6.028, 9.878], [4.475, 6.034, 9.858], [-0.002, 3.448, 9.874], [1.487, 6.028, 9.863], [-4.478, 11.195, 9.856], [-8.948, 8.614, 9.861], [2.983, 3.445, 9.864], [-5.967, 6.891, 9.863], [-4.478, 9.473, 9.862], [-4.471, 4.307, 9.863], [-2.982, 6.888, 9.873], [-1.492, 9.469, 9.858], [-1.492, 4.308, 9.877], [-0.002, 6.888, 9.873], [-0.001, 1.727, 9.861], [1.487, 4.308, 9.865], [2.984, 6.893, 9.866], [-8.948, 6.892, 9.855], [-7.457, 9.474, 9.867], [4.474, 4.305, 9.858], [-7.459, 7.751, 8.37], [-5.967, 10.335, 8.37], [-5.967, 5.167, 8.37], [-4.475, 7.751, 8.37], [-2.983, 10.335, 8.37], [-2.983, 5.167, 8.37], [-1.492, 7.751, 8.37], [-1.492, 2.584, 8.37], [-0.0, 5.167, 8.37], [1.492, 7.751, 8.37], [0.0, 0.0, 8.37], [1.492, 2.584, 8.37], [2.983, 5.167, 8.37], [-7.46, 6.029, 6.822], [-5.968, 8.613, 6.822], [-0.002, 8.613, 6.822], [-4.477, 6.029, 6.822], [-2.985, 8.613, 6.822], [-2.985, 3.446, 6.822], [-1.493, 6.029, 6.822], [4.474, 6.029, 6.822], [-0.002, 3.446, 6.822], [1.49, 6.029, 6.822], [-4.477, 11.197, 6.822], [-8.952, 8.613, 6.822], [2.982, 3.446, 6.822], [-5.968, 6.891, 6.821], [-4.476, 9.474, 6.821], [-4.476, 4.307, 6.821], [-2.985, 6.891, 6.821], [-1.493, 9.474, 6.821], [-1.493, 4.307, 6.821], [-0.001, 6.891, 6.821], [-0.001, 1.723, 6.821], [1.49, 4.307, 6.821], [2.982, 6.891, 6.821], [-8.952, 6.891, 6.821], [-7.46, 9.474, 6.821], [4.474, 4.307, 6.821], [-7.461, 7.752, 5.5], [-5.969, 10.336, 5.5], [-5.969, 5.168, 5.5], [-4.477, 7.752, 5.5], [-2.985, 10.336, 5.5], [-2.985, 5.168, 5.5], [-1.494, 7.752, 5.5], [-1.494, 2.584, 5.5], [-0.002, 5.168, 5.5], [1.49, 7.752, 5.5], [5.965, 5.168, 5.5], [1.49, 2.584, 5.5], [2.981, 5.168, 5.5], [-1.684, 12.64, 15.262], [4.259, 13.439, 15.312], [-5.773, 15.003, 15.287], [0.186, 15.781, 15.303], [-8.15, 18.007, 15.319], [-3.771, 18.161, 15.356], [1.04, 12.575, 19.085], [0.094, 8.516, 19.236], [-2.553, 15.109, 19.083], [-3.429, 11.088, 19.26], [-5.939, 17.7, 19.263], [-6.992, 13.629, 19.264], [-1.227, 11.835, 22.768], [3.497, 13.127, 22.768], [-4.708, 14.419, 22.768], [0.016, 15.711, 22.768], [-8.188, 17.002, 22.768], [-3.465, 18.294, 22.768], [1.135, 12.481, 26.31], [-0.108, 8.605, 26.31], [-2.346, 15.065, 26.31], [-3.589, 11.189, 26.31], [-5.826, 17.648, 26.31], [-7.07, 13.773, 26.31]]}, "structure_relaxed_by_DFT": {"cell_angstrom": [[5.967, 5.167, 0.0], [-10.442, 7.751, 0.0], [0.0, 0.0, 31.81]], "elements": ["B", "B", "B", "B", "B", "B", "B", "B", "B", "B", "B", "B", "B", "B", "B", "B", "B", "B", "B", "B", "B", "B", "B", "B", "B", "B", "V", "V", "V", "V", "V", "V", "V", "V", "V", "V", "V", "V", "V", "B", "B", "B", "B", "B", "B", "B", "B", "B", "B", "B", "B", "B", "B", "B", "B", "B", "B", "B", "B", "B", "B", "B", "B", "B", "B", "V", "V", "V", "V", "V", "V", "V", "V", "V", "V", "V", "V", "V", "B", "B", "B", "B", "B", "B", "B", "B", "B", "B", "B", "B", "B", "B", "B", "B", "B", "B", "B", "B", "B", "B", "B", "B", "B", "B", "V", "V", "V", "V", "V", "V", "V", "V", "V", "V", "V", "V", "V", "Ba", "Ba", "Ba", "Ba", "Ba", "Ba", "Ba", "Ba", "Ba", "Ba", "Ba", "Ba", "Ba", "Ba", "Ba", "Ba", "Ba", "Ba", "Ba", "Ba", "Ba", "Ba", "Ba", "Ba"], "positions_angstrom": [[-7.458, 6.016, 12.862], [-5.958, 8.607, 12.936], [0.008, 8.623, 12.918], [-4.484, 6.034, 12.832], [-2.992, 8.62, 12.831], [-2.986, 3.429, 12.924], [-1.493, 6.035, 13.0], [4.473, 6.017, 12.839], [0.018, 3.44, 12.917], [1.5, 6.034, 12.802], [-4.464, 11.201, 12.857], [-8.957, 8.612, 12.899], [2.982, 3.453, 12.906], [-5.963, 6.881, 12.902], [-4.467, 9.473, 12.897], [-4.482, 4.3, 12.804], [-2.998, 6.895, 12.919], [-1.488, 9.483, 12.838], [-1.487, 4.299, 13.0], [0.005, 6.904, 12.922], [0.011, 1.714, 12.828], [1.503, 4.3, 12.834], [2.977, 6.877, 12.922], [-8.96, 6.883, 12.86], [-7.465, 9.478, 12.938], [4.477, 4.317, 12.863], [-7.457, 7.753, 11.372], [-5.967, 10.333, 11.371], [-5.964, 5.169, 11.338], [-4.477, 7.752, 11.352], [-2.984, 10.333, 11.339], [-2.976, 5.166, 11.383], [-1.492, 7.745, 11.374], [-1.49, 2.588, 11.375], [-0.006, 5.168, 11.382], [1.492, 7.751, 11.351], [5.969, 5.168, 11.338], [1.495, 2.582, 11.352], [2.982, 5.164, 11.339], [-7.457, 6.03, 9.862], [-5.968, 8.613, 9.872], [0.0, 8.61, 9.868], [-4.471, 6.028, 9.866], [-2.982, 8.609, 9.864], [-2.981, 3.447, 9.873], [-1.491, 6.027, 9.88], [4.476, 6.031, 9.863], [-0.001, 3.446, 9.874], [1.489, 6.028, 9.864], [-4.476, 11.195, 9.862], [-8.948, 8.614, 9.867], [2.984, 3.443, 9.867], [-5.966, 6.892, 9.868], [-4.477, 9.472, 9.867], [-4.472, 4.306, 9.864], [-2.982, 6.888, 9.874], [-1.492, 9.471, 9.863], [-1.492, 4.307, 9.88], [-0.002, 6.887, 9.872], [-0.0, 1.725, 9.864], [1.489, 4.307, 9.866], [2.984, 6.892, 9.869], [-8.949, 6.891, 9.862], [-7.457, 9.473, 9.872], [4.475, 4.305, 9.862], [-7.459, 7.751, 8.37], [-5.967, 10.335, 8.37], [-5.967, 5.167, 8.37], [-4.475, 7.751, 8.37], [-2.983, 10.335, 8.37], [-2.983, 5.167, 8.37], [-1.492, 7.751, 8.37], [-1.492, 2.584, 8.37], [0.0, 5.167, 8.37], [1.492, 7.751, 8.37], [0.0, 0.0, 8.37], [1.492, 2.584, 8.37], [2.983, 5.167, 8.37], [-7.46, 6.029, 6.822], [-5.968, 8.613, 6.822], [-0.002, 8.613, 6.822], [-4.477, 6.029, 6.822], [-2.985, 8.613, 6.822], [-2.985, 3.446, 6.822], [-1.493, 6.029, 6.822], [4.474, 6.029, 6.822], [-0.002, 3.446, 6.822], [1.49, 6.029, 6.822], [-4.477, 11.197, 6.822], [-8.952, 8.613, 6.822], [2.982, 3.446, 6.822], [-5.968, 6.891, 6.821], [-4.476, 9.474, 6.821], [-4.476, 4.307, 6.821], [-2.985, 6.891, 6.821], [-1.493, 9.474, 6.821], [-1.493, 4.307, 6.821], [-0.001, 6.891, 6.821], [-0.001, 1.723, 6.821], [1.49, 4.307, 6.821], [2.982, 6.891, 6.821], [-8.952, 6.891, 6.821], [-7.46, 9.474, 6.821], [4.474, 4.307, 6.821], [-7.461, 7.752, 5.5], [-5.969, 10.336, 5.5], [-5.969, 5.168, 5.5], [-4.477, 7.752, 5.5], [-2.985, 10.336, 5.5], [-2.985, 5.168, 5.5], [-1.494, 7.752, 5.5], [-1.494, 2.584, 5.5], [-0.002, 5.168, 5.5], [1.49, 7.752, 5.5], [5.965, 5.168, 5.5], [1.49, 2.584, 5.5], [2.981, 5.168, 5.5], [-1.665, 12.635, 15.358], [4.151, 13.449, 15.392], [-5.624, 14.982, 15.384], [0.2, 15.791, 15.37], [-8.275, 17.919, 15.406], [-3.596, 18.274, 15.43], [1.092, 12.512, 19.275], [-0.09, 8.6, 19.332], [-2.424, 15.128, 19.284], [-3.583, 11.205, 19.326], [-5.875, 17.687, 19.368], [-7.078, 13.792, 19.366], [-1.233, 11.824, 22.894], [3.49, 13.116, 22.894], [-4.714, 14.408, 22.894], [0.01, 15.7, 22.894], [-8.195, 16.992, 22.894], [-3.471, 18.284, 22.894], [1.129, 12.47, 26.436], [-0.114, 8.595, 26.436], [-2.352, 15.054, 26.436], [-3.595, 11.178, 26.436], [-5.833, 17.638, 26.436], [-7.076, 13.762, 26.436]]}, "work_of_adhesion_is_capped": "The calculated work to part is larger than the metal's own work of cohesion, so the work of adhesion is the latter. The work to part is the interface's, and a margin of under about 0.1 J/m² doesn't settle which would break first.", "notes_on_the_results": {"warnings": ["The first layer's atoms have moved sideways against one another by 0.6 Å in rms, so that layer has turned or rearranged under the rest of the film, and the results are for that structure. In PET-MAD this placing takes 2.52 J/m² to part, against a median of 2.52 for all 16."]}, "run_times": ["search of a film's placings with PET-MAD (141 atoms): 152 s on 16 vCPUs (AMD EPYC).", "r²SCAN+rVV10 relaxation of a slab, 5 runs (24 to 141 atoms): 22 to 194 s each on 16 vCPUs (AMD EPYC)."]}